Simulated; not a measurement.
{"formula": "IrSiTe", "space_group": "P2_1/c", "property": "effective masses", "method": {"name": "r²SCAN without spin–orbit coupling or phonons, as the bare bands' conductivity masses, averaged over each edge's carriers at 300 K", "program": "The DFT code and BoltzTraP2 26.3.1", "known_error": "In our tests against HSE06 with spin–orbit coupling, r²SCAN's mean masses were 8% off for the electrons of 12 semiconductors and 13% off for the holes of nine, which were mostly too light."}, "notes": ["A carrier's mass is the harmonic mean over directions.", "The distance to the next band is the least at one k-point, among the states within 0.1 eV of the edge.", "Spin–orbit coupling on its heavy atoms can change the masses markedly.", "Coordinates of k are in the reciprocal axes of the conventional cell."], "caution": "The crystal's structure or ground state is in some doubt; see the notes after the results.", "structure": {"cell": {"a": 6.359, "b": 6.289, "c": 6.363, "beta": 113.54}, "sites": [["Ir", "4e", 0.2108, 0.0159, 0.2058], ["Si", "4e", 0.1429, 0.1477, 0.8328], ["Te", "4e", 0.3405, 0.6191, 0.1417]], "relaxed_in": "r²SCAN", "starting_structure": "a calculated one from the Alexandria database"}, "values": {"electron_mass_mₑ": 1.0, "electron_masses_by_direction_mₑ": {"at 21° from a": 0.89, "along b": 0.97, "at 21° from the normal to the ab plane": 1.4}, "electron_density_of_states_mass_mₑ": 1.4, "effective_density_of_conduction_states_at_300_K_per_cm3": 4.3e+19, "conduction_bottom_at": "Γ", "distance_to_the_next_conduction_band_eV": 0.0, "hole_mass_mₑ": 0.4, "hole_masses_by_direction_mₑ": {"at 5° from c": 0.2, "along b": 0.58, "at 5° from the normal to the bc plane": 1.3}, "hole_density_of_states_mass_mₑ": 0.87, "effective_density_of_valence_states_at_300_K_per_cm3": 2e+19, "valence_top_at": "near k = (0.09, 0, 0.36)", "distance_to_the_next_valence_band_eV": 0.45}, "ground_state": {"method": "r²SCAN", "program": "dft", "energy_above_hull_meV_per_atom": 0, "magnetic_order": "none"}, "notes_on_the_results": {"notes": ["The remaining notes are on the crystal's structure and ground state.", "Without spin–orbit coupling, a narrow gap in r²SCAN of a compound of Sb, Te, Hg or Tl can be too wide as well as too narrow."]}, "run_times": {"this_property": ["r²SCAN single point with band energies, 5 runs (12 atoms, 40 k-points): from 11 s (bands at 75 k-points) to 25 s (bands at 320 k-points) on 16 vCPUs (AMD EPYC), summing to 88 s.", "r²SCAN single point with band energies, 2 runs (12 atoms, 40 k-points): 9 s (bands at 1 k-point) and 31 s (bands at 56 k-points) on 4 vCPUs.", "BoltzTraP2, band interpolation and Boltzmann transport (12 atoms, 4 bands, 634 irreducible k-points): 31 s on 4 vCPUs (AMD EPYC).", "Together these used 28 vCPU-minutes."]}}